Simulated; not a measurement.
{"material": "amorphous Ta₀.₉Sr₀.₁O₂.₃₅ on GaAs", "family": "amorphous insulators on silicon, germanium and other cubic channels", "design": {"channel": "GaAs", "host": "Ta", "guest": "Sr", "share": 0.1, "nitrogen": 0}, "what": "one cell of amorphous Ta₀.₉Sr₀.₁O₂.₃₅", "formula": "Sr3Ta26O68", "method": "Quenched from the melt with the learned potential PET-MAD, which also gave the vibrations, and relaxed with its cell in r²SCAN (our DFT code). The gap with vibrations is from one snapshot, so its difference from the gap at rest is noisy. A gap is at Γ. It passes over one filled level for every 20 anions, and up to as many empty ones that are spread over fewer than ten atoms. The optical permittivity is from r²SCAN in VASP.", "check_against_measurements": {"summary": "This method failed its check, against internal photoemission from one group on 12 channels and photoemission from seven groups on silicon. Between channels, a change in the insulator's conduction edge over the channel's valence edge was 0.68 eV off (root mean square), where 0.5 was allowed and predicting no change gives 0.70. A change of insulator was 0.69 eV off for electrons, against 0.64, and 0.87 for holes, against 0.92. Without silica, both were about twice as far off as predicting no change. Against internal photoemission, the conduction edges of insulators other than silica lay 0.5 eV too low on silicon, on average, and 0.5 eV too high on germanium. Barriers for holes were 0.7 eV too high on average, and Al₂O₃'s and HfO₂'s on silicon 0.9 to 2.3 eV too high. Nine of the alloy channels weren't compared, SiGe among them. The channel's gap, which the barrier for electrons subtracts, is unchecked, as are the density, the permittivity and the bonds.", "properties": {}}, "caveats": ["By our own rule, a cell is partly crystallised if its cations' strongest Bragg peak is over half a perfect crystal's. Glassy ones have 0.15 to 0.4 of it, and some lie between.", "The hybrid's gaps of these glasses can miss those of real films by about 2 eV either way. Silica's is 9.9 eV against a measured 8.9 (Afanas'ev and Stesmans, 2000)."], "quench_ps": 13.8, "partly_crystallised": false, "density_g_cm3": 7.108, "optical_permittivity_zz": 4.064, "gap_ev": {"r2scan": 3.955, "hse06": 5.026, "dielectric_dependent_pbe0": 5.755, "dielectric_dependent_pbe0_with_vibrations": 5.654}, "cations": {"Sr": {"anions_around": 6.333, "median_bond_angstrom": 2.578}, "Ta": {"anions_around": 5.731, "median_bond_angstrom": 1.972}}, "largest_force_left_ev_angstrom": 0.048, "structure_from_learned_potential": {"lattice_angstrom": [[11.289, 0.0, 0.0], [0.0, 11.289, 0.0], [0.0, 0.0, 11.289]], "sites_fractional": [["O", 0.0507, 0.6811, 0.0234], ["Ta", 0.1186, 0.1664, 0.394], ["O", 0.4783, 0.0228, 0.5346], ["O", 0.8769, 0.9728, 0.3736], ["Ta", 0.9205, 0.3604, 0.8014], ["O", 0.9767, 0.1673, 0.2773], ["O", 0.4828, 0.6147, 0.2405], ["O", 0.8285, 0.0953, 0.6921], ["O", 0.3384, 0.1455, 0.9361], ["O", 0.5793, 0.7914, 0.1019], ["O", 0.5854, 0.407, 0.1149], ["O", 0.9374, 0.9028, 0.6039], ["O", 0.8717, 0.6791, 0.2611], ["O", 0.3369, 0.143, 0.6967], ["Ta", 0.5429, 0.4614, 0.269], ["Ta", 0.0358, 0.1675, 0.9674], ["O", 0.276, 0.492, 0.6886], ["O", 0.0756, 0.5696, 0.8088], ["Ta", 0.437, 0.7736, 0.2], ["O", 0.6416, 0.7801, 0.8666], ["O", 0.8124, 0.6657, 0.7574], ["O", 0.8104, 0.8855, 0.14], ["Ta", 0.851, 0.036, 0.5338], ["Ta", 0.6982, 0.8576, 0.0049], ["Ta", 0.7422, 0.1149, 0.8345], ["O", 0.1161, 0.3258, 0.3137], ["O", 0.3628, 0.9235, 0.8848], ["O", 0.3445, 0.5477, 0.4614], ["O", 0.1959, 0.9281, 0.6938], ["O", 0.7357, 0.1076, 0.1914], ["O", 0.9818, 0.4155, 0.6586], ["O", 0.6426, 0.515, 0.8079], ["Ta", 0.4959, 0.1594, 0.6336], ["Ta", 0.744, 0.3383, 0.4281], ["O", 0.7022, 0.959, 0.5238], ["O", 0.4529, 0.6779, 0.7648], ["Ta", 0.665, 0.2524, 0.1205], ["O", 0.0756, 0.3002, 0.8495], ["O", 0.113, 0.8364, 0.4651], ["Ta", 0.9354, 0.6576, 0.8662], ["O", 0.8302, 0.3142, 0.1233], ["O", 0.5854, 0.9891, 0.979], ["O", 0.9518, 0.0661, 0.0637], ["O", 0.6704, 0.213, 0.9586], ["O", 0.1373, 0.4747, 0.4883], ["Ta", 0.4426, 0.0506, 0.0323], ["O", 0.2499, 0.4948, 0.24], ["O", 0.664, 0.5055, 0.3698], ["O", 0.0283, 0.7882, 0.801], ["O", 0.2417, 0.5185, 0.9853], ["Ta", 0.2588, 0.4116, 0.3872], ["Ta", 0.8796, 0.0331, 0.2189], ["Ta", 0.9739, 0.3471, 0.2065], ["O", 0.7479, 0.4396, 0.5659], ["O", 0.6471, 0.7473, 0.5927], ["O", 0.532, 0.5336, 0.6138], ["O", 0.3124, 0.7089, 0.103], ["Sr", 0.3012, 0.3542, 0.8571], ["Ta", 0.1596, 0.8595, 0.315], ["O", 0.3891, 0.9382, 0.1372], ["Ta", 0.0735, 0.8177, 0.6379], ["O", 0.0052, 0.6612, 0.5892], ["Ta", 0.271, 0.0295, 0.805], ["Ta", 0.3781, 0.6193, 0.6051], ["O", 0.4228, 0.3731, 0.3397], ["Ta", 0.1108, 0.5361, 0.6433], ["Ta", 0.623, 0.4005, 0.6851], ["O", 0.7887, 0.9747, 0.9031], ["Sr", 0.8165, 0.6373, 0.47], ["Ta", 0.6225, 0.6709, 0.7449], ["Ta", 0.5542, 0.871, 0.5002], ["O", 0.2524, 0.2497, 0.4593], ["O", 0.4227, 0.7728, 0.5471], ["O", 0.7565, 0.31, 0.7564], ["O", 0.8891, 0.4855, 0.8991], ["Ta", 0.1788, 0.5841, 0.1187], ["O", 0.5474, 0.8374, 0.3427], ["O", 0.8392, 0.7316, 0.9961], ["Ta", 0.9451, 0.7583, 0.1474], ["O", 0.8887, 0.2032, 0.8884], ["O", 0.8029, 0.191, 0.4709], ["O", 0.5948, 0.0909, 0.7432], ["O", 0.5068, 0.1691, 0.1262], ["Sr", 0.2634, 0.7167, 0.8742], ["O", 0.5875, 0.2729, 0.5461], ["O", 0.0214, 0.905, 0.2063], ["O", 0.1292, 0.052, 0.8909], ["O", 0.1851, 0.0319, 0.3233], ["O", 0.2161, 0.6941, 0.6455], ["O", 0.3158, 0.8107, 0.3182], ["O", 0.881, 0.3915, 0.3488], ["O", 0.0305, 0.4904, 0.1537], ["O", 0.4932, 0.3099, 0.7432], ["O", 0.6442, 0.296, 0.298], ["O", 0.0835, 0.2665, 0.0882], ["O", 0.0251, 0.1154, 0.5152], ["O", 0.1081, 0.7135, 0.2348]]}, "structure_after_r2scan": {"lattice_angstrom": [[10.831, -0.156, -0.214], [-0.156, 11.373, 0.066], [-0.214, 0.066, 11.492]], "sites_fractional": [["O", 0.052, 0.6834, 0.0216], ["Ta", 0.1311, 0.164, 0.3957], ["O", 0.4629, 0.0228, 0.5446], ["O", 0.8688, 0.9835, 0.3663], ["Ta", 0.9512, 0.3755, 0.8166], ["O", 0.9845, 0.1683, 0.2766], ["O", 0.4929, 0.6102, 0.2333], ["O", 0.8464, 0.0956, 0.6886], ["O", 0.2632, 0.1383, 0.97], ["O", 0.5821, 0.8016, 0.1117], ["O", 0.5823, 0.4041, 0.0976], ["O", 0.9298, 0.8918, 0.5958], ["O", 0.8558, 0.6835, 0.2531], ["O", 0.3336, 0.1443, 0.7171], ["Ta", 0.547, 0.452, 0.2499], ["Ta", 0.0796, 0.1708, 0.9742], ["O", 0.2687, 0.4792, 0.6877], ["O", 0.0503, 0.5396, 0.7996], ["Ta", 0.4485, 0.7702, 0.2119], ["O", 0.6228, 0.7777, 0.8731], ["O", 0.8085, 0.6736, 0.7654], ["O", 0.8152, 0.8919, 0.127], ["Ta", 0.8555, 0.039, 0.5299], ["Ta", 0.6879, 0.8693, 0.9971], ["Ta", 0.7662, 0.134, 0.8254], ["O", 0.1302, 0.3228, 0.3154], ["O", 0.3241, 0.9353, 0.9007], ["O", 0.3718, 0.5236, 0.4775], ["O", 0.1974, 0.9116, 0.6801], ["O", 0.7371, 0.1042, 0.1691], ["O", 0.9934, 0.383, 0.6568], ["O", 0.6482, 0.5101, 0.8101], ["Ta", 0.4892, 0.1669, 0.6314], ["Ta", 0.7456, 0.3374, 0.4235], ["O", 0.6962, 0.9695, 0.5237], ["O", 0.4425, 0.6566, 0.7719], ["Ta", 0.6612, 0.2477, 0.1044], ["O", 0.1085, 0.3152, 0.8668], ["O", 0.1097, 0.82, 0.4652], ["Ta", 0.9342, 0.6479, 0.8808], ["O", 0.8298, 0.3178, 0.1218], ["O", 0.5567, 0.9833, 0.9787], ["O", 0.9891, 0.0688, 0.0674], ["O", 0.6731, 0.2149, 0.9474], ["O", 0.1361, 0.4802, 0.4776], ["Ta", 0.411, 0.0405, 0.0345], ["O", 0.2525, 0.5139, 0.2567], ["O", 0.6653, 0.4972, 0.3634], ["O", 0.0404, 0.7649, 0.7972], ["O", 0.2463, 0.5239, 0.9968], ["Ta", 0.2725, 0.4112, 0.3916], ["Ta", 0.8881, 0.0353, 0.2114], ["Ta", 0.9792, 0.3497, 0.2053], ["O", 0.7571, 0.4407, 0.5589], ["O", 0.643, 0.7675, 0.6104], ["O", 0.5554, 0.5537, 0.6181], ["O", 0.3149, 0.7179, 0.108], ["Sr", 0.3288, 0.3689, 0.8711], ["Ta", 0.163, 0.8564, 0.3228], ["O", 0.3902, 0.9411, 0.1557], ["Ta", 0.0616, 0.7964, 0.6325], ["O", 0.9857, 0.6449, 0.5847], ["Ta", 0.236, 0.026, 0.7892], ["Ta", 0.3754, 0.6144, 0.6166], ["O", 0.4175, 0.3636, 0.3094], ["Ta", 0.1014, 0.5173, 0.6291], ["Ta", 0.6379, 0.4054, 0.6808], ["O", 0.7772, 0.9901, 0.9038], ["Sr", 0.7883, 0.6535, 0.4571], ["Ta", 0.6286, 0.6681, 0.7502], ["Ta", 0.544, 0.8751, 0.5111], ["O", 0.2695, 0.251, 0.47], ["O", 0.4111, 0.7675, 0.5546], ["O", 0.7743, 0.3189, 0.7571], ["O", 0.8819, 0.4874, 0.9181], ["Ta", 0.1829, 0.5888, 0.1266], ["O", 0.5561, 0.8268, 0.3592], ["O", 0.8325, 0.735, 0.9934], ["Ta", 0.9394, 0.7592, 0.1454], ["O", 0.9136, 0.217, 0.8969], ["O", 0.8027, 0.1912, 0.4725], ["O", 0.6048, 0.1096, 0.7353], ["O", 0.4906, 0.174, 0.0998], ["Sr", 0.2646, 0.7191, 0.8817], ["O", 0.5845, 0.2773, 0.5411], ["O", 0.0209, 0.9046, 0.2146], ["O", 0.0816, 0.0638, 0.8323], ["O", 0.1968, 0.0283, 0.3351], ["O", 0.2084, 0.6779, 0.6442], ["O", 0.3219, 0.8025, 0.3261], ["O", 0.8889, 0.3836, 0.3487], ["O", 0.0261, 0.4999, 0.1592], ["O", 0.4937, 0.3201, 0.7296], ["O", 0.6475, 0.2941, 0.2841], ["O", 0.0887, 0.2822, 0.0936], ["O", 0.0356, 0.1108, 0.5132], ["O", 0.1064, 0.7175, 0.2312]]}, "run_times": ["r²SCAN and HSE06 on the channel's crystal in our DFT code (8 atoms): 46 s on 16 vCPUs (Intel Xeon).", "melt, quench and vibrations of the glass with PET-MAD, 6 runs (97 atoms): 2,061 to 2,220 s each on 4 vCPUs (AMD EPYC).", "r²SCAN relaxation of the glass in our DFT code, 6 runs (97 atoms): 237 to 556 s each on 16 vCPUs (AMD EPYC, Intel Xeon).", "levels of the glass in our DFT code, once with HSE06 and twice with dielectric-dependent PBE0, 6 runs (97 atoms): 220 to 418 s each on 16 vCPUs (AMD EPYC, Intel Xeon).", "melt and quench of the insulator on the channel with PET-MAD, 10 runs (227 atoms): 499 to 1,467 s each on 16 vCPUs (AMD EPYC, Intel Xeon).", "r²SCAN relaxation of the stack in our DFT code, 10 runs (227 atoms): 198 to 867 s each on 16 vCPUs (Intel Xeon)."]}